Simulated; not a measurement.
{"formula": "LaMgIrO6", "space_group": "P312", "property": "magnetic ordering temperature, exchange couplings and magnons", "method": {"name": "r²SCAN linear response, with a classical Monte Carlo", "program": "The DFT code and UppASD 6.0.2"}, "notes": ["These values belong to the calculated collinear order, which may well not be the real one, and another order would have others.", "The spins are turned slightly, with all the electrons free to relax, and the energy is mapped on E = −Σ J e·e over pairs of unit vectors, so a positive J favours parallel spins.", "The Curie–Weiss temperature is much rougher than an ordering temperature, and can have the wrong sign where couplings compete.", "A coupling's neighbours are the number of such pairs that an atom of its first site has, on average.", "The values leave out spin–orbit coupling.", "The remaining notes are on the crystal's structure and ground state.", "Without a U, r²SCAN can turn an insulating oxide or halide with moments into a metal.", "The magnetic orders were compared without spin–orbit coupling, which is strong on Ir, and can change which is lowest.", "r²SCAN can give a metal moments that are too large, or that the real one lacks, and can choose the wrong order."], "caution": "Some of these results are doubtful; see the notes after them.", "values": {"curie_temperature_K": 123, "mean_field_temperature_K": 195, "curie_weiss_temperature_K": 195, "model_keeps_the_order": true, "magnon_bandwidth_meV": 97, "spin_wave_stiffness_meV_Å2": 100, "exchange_stiffness_pJ_per_m": 0.66, "mean_spins_with_what_they_induce_μB": {"Ir": 2.0}, "chief_couplings": [{"pair": "Ir–Ir", "distance_Å": 5.13, "neighbours": 2, "J_meV": 11.1}, {"pair": "Ir–Ir", "distance_Å": 5.21, "neighbours": 6, "J_meV": 6.5}, {"pair": "Ir–Ir", "distance_Å": 7.31, "neighbours": 6, "J_meV": -1.6}, {"pair": "Ir–Ir", "distance_Å": 7.31, "neighbours": 6, "J_meV": 1.1}, {"pair": "Ir–Ir", "distance_Å": 9.02, "neighbours": 6, "J_meV": -0.42}, {"pair": "Ir–Ir", "distance_Å": 10.42, "neighbours": 6, "J_meV": -1.0}]}, "structure": {"cell": {"a": 5.208, "c": 5.134}, "sites": [["La", "1a", 0, 0, 0], ["Mg", "1d", "1/3", "2/3", 0.5], ["Ir", "1f", "2/3", "1/3", 0.5], ["O", "6l", 0.3792, 0.0237, 0.7096]], "relaxed_in": "r²SCAN", "starting_structure": "a calculated one from the Alexandria database"}, "ground_state": {"method": "r²SCAN", "program": "dft", "energy_above_hull_meV_per_atom": 76, "magnetic_order": "ferromagnetic"}, "notes_on_the_results": {"notes": ["An oxide or a halide without a gap is often a false metal, whose couplings can be far from the real crystal's.", "In this calculation it is a metal. The moment on O (0.14 μB) counts as induced, and not as a spin. Induced moments are by Hirshfeld's partitioning.", "All of one atom's couplings add up to: Ir +50.4 meV. The model fades them out between 12 and 24 Å, and each sum is of the faded ones, though the chief couplings are given whole.", "In the model this order is stable against every small turn, so no spiral, canting or other order lies lower.", "The magnons are from linear spin-wave theory without anisotropy. Their stiffness is the geometric mean of three principal values that run from 67 to 220 meV Å². The higher magnons would be broadened by the electrons' spin flips.", "The response is on a k-mesh of 1,000 points, with a smearing of 0.1 eV.", "A metal's distant couplings converge slowly. In our test on 142 metals of up to 16 atoms, by the force theorem, a k-mesh 1.5 times as fine, with the couplings faded out by 36 Å, changed the mean-field temperature by a median 1%. It changed those stiffnesses and magnon speeds that we would give as values by a median 3%, and one in ten by over 14%, and it reversed the order's stability against small turns in 9 of the metals.", "The remaining notes are on the crystal's structure and ground state.", "The Ir ions lie on a symmetry axis and, by a rough count from the net moment, may have their d level partly filled. Uniform strains that split it led to no clearly lower state, but no run started from a Jahn–Teller distortion that alternates from ion to ion. So r²SCAN could have missed a gap that needs such a distortion, or an order of the orbitals or charges."]}, "run_times": {"this_property": ["r²SCAN single point (9 atoms, 150 k-points, spin-polarised, light settings): 13 s on 4 vCPUs (AMD EPYC).", "r²SCAN single point with exchange couplings (9 atoms, 10×10×10 k-mesh, spin-polarised): 9.3 min on 8 vCPUs (Intel Xeon).", "UppASD, classical Heisenberg Monte Carlo temperature scan with the model's ground state and spin waves (1 spin and 238 couplings per cell, supercells of some thousands of spins): 3.8 min on 2 vCPUs (AMD EPYC).", "Together these used 83 vCPU-minutes."]}}